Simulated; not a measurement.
{"material": "Cmcm ScGe(001) on Pm-3m YZn(100)", "family": "joints between two conductors", "design": {"substrate": "YZn", "film": "ScGe", "fit": 1}, "method": "One abrupt interface between two stoichiometric slabs in vacuum, at 0 K, with the film strained to the substrate. Indices are on the axes of each space group's standard setting. Each crystal was relaxed beforehand in r²SCAN+rVV10 in VASP. The learned potential PET-MAD ranked its faces and endings, and with D3 chose the arrangement, and but for magnetic metals and some other magnets set the film's thinning and inner displacements and each slab's far face, which DFT holds as they are. r²SCAN+rVV10 in our DFT code (PAW, 480 eV, dipole correction) relaxed up to 6 Å on each side of the interface, and the same atoms of each slab alone, for up to three pairs of endings. The values are those of the pair with the highest work of separation less the cost of its two cuts, which is the potential's less what the bare slabs gain in DFT.", "check_against_measurements": {"summary": "The works were compared with published values for 30 pairs. The 6 pairs of solid elements, whose values rest on estimated surface energies, were 0.27 J/m² off (root mean square), but the 24 of a metal on a carbide, nitride or boride, mostly measured as liquid drops and then raised by 28% (the median by which the solid metals' calculated surface energies exceed their liquids' measured surface tensions), were 1.3 J/m² too high on average, and their differences hardly beat predicting none (1.15 against 1.26 J/m²). The work functions of 41 faces, nearly all of elements, were 0.31 eV off, and 0.11 eV too low on average. Works between other compounds, and the distance, are unchecked. About a fifth of the library was added after this comparison: most of its magnets, ordered alloys and semimetals, every crystal of over 24 atoms, and those with Pr, Nd or a noble gas.", "properties": {"work of separation": {"bar": "missed, with an error in a change of 1.18 J/m², against a bar of 0.45 and 1.44 for predicting no change", "least_change_taken_as_resolved": "1.45 J/m²"}, "contact potential": {"bar": "missed, with an error in a change of 0.41 eV, against a bar of 0.30 and 0.82 for predicting no change", "least_change_taken_as_resolved": "0.45 eV"}}}, "warnings": ["Nothing tests how far the two crystals would react in time, or whether this interface could be grown. Other faces, endings or oxygen contents can give very different values."], "caution": "Some of these results are doubtful; see the notes after them.", "substrate": {"formula": "YZn", "space_group": "Pm-3m", "lattice_lengths_A": [3.553, 3.553, 3.553], "face": "(100)", "cells_in_the_ending": 1, "outer_planes_before_relaxing": "Zn, Y at 1.8 Å", "on_the_relaxed_bare_face": "each element's outermost atom lies at a depth of 0.0 Å for Zn and 1.7 Å for Y", "bare_work_function_eV": 4.34}, "film": {"formula": "ScGe", "space_group": "Cmcm", "lattice_lengths_A": [4.009, 10.064, 3.758], "face": "(001)", "cells_in_the_ending": 1, "outer_planes_before_relaxing": "ScGe, ScGe at 1.9 Å", "on_the_relaxed_bare_face": "each element's outermost atom lies at a depth of 0.0 Å for Ge and 0.2 Å for Sc", "note": "The lattice lengths are the unstrained crystal's, and the bare levels the strained film's.", "bare_work_function_eV": 3.75}, "fit": "5 cells of ScGe(001) on 8 of YZn(100), with [010] along [01-1], in 101.0 Å² and 134 atoms; the film is strained by +0.3% and −0.1% in the plane and +0.1% along its normal", "values": {"work_of_separation_J_per_m2": 2.34, "shortest_distance_across_A": 2.43, "contact_potential_eV": -0.59}, "standard_errors": {}, "definitions": {"work_of_separation_J_per_m2": "The energy to part the interface into two relaxed slabs, with the film still strained.", "shortest_distance_across_A": "The shortest distance between an atom of the substrate and one of the film.", "contact_potential_eV": "The film's work function less the substrate's, on the bare faces that join."}, "search": ["the learned potential PET-MAD, with D3's dispersion, relaxed 32 placings of 2 pairs of endings, and has a work of separation of 2.31 J/m² for this one", "YZn ends, before relaxing and in one cell of its face, in Zn, Y at 1.8 Å", "ScGe ends, before relaxing and in one cell of its face, in ScGe, ScGe at 1.9 Å"], "other_endings": ["in the same DFT with YZn ending in Y, Zn at 1.8 Å, which ranks 0.30 J/m² behind: contact potential +0.58 eV and work of separation 2.03 J/m², with a bare work function of 3.18 eV for YZn and Ge–Y nearest across (its joined cell's furthest atom, of Ge, moved 0.78 Å)"], "bonding": "shortest distance across 2.43 Å (Ge–Zn, the film's atom first); contacts within 1.17 times their covalent radii and 0.7 Å of both atoms' shortest: Ge–Zn 12.9 per nm² at 2.43–2.72 Å, Sc–Zn 19.8 per nm² at 2.79–3.25 Å, Sc–Y 2.0 per nm² at 3.45–3.46 Å", "structure": {"cell_A": [[-7.106, 7.106, 0.0], [-3.553, -10.659, 0.0], [0.0, 0.0, 38.4]], "symbols": "Y Zn Y Zn Y Zn Y Zn Y Zn Y Zn Y Zn Y Zn Y Zn Y Zn Y Zn Y Zn Y Zn Y Zn Y Zn Y Zn Y Zn Y Zn Y Zn Y Zn Y Zn Y Zn Y Zn Y Zn Y Zn Y Zn Y Zn Y Zn Y Zn Y Zn Y Zn Y Zn Sc Ge Sc Ge Sc Ge Sc Ge Sc Ge Sc Ge Sc Ge Sc Ge Sc Ge Sc Ge Sc Ge Sc Ge Sc Ge Sc Ge Sc Ge Sc Ge Sc Ge Sc Ge Sc Ge Sc Ge Sc Ge Sc Ge Sc Ge Sc Ge Sc Ge Sc Ge Sc Ge Sc Ge Sc Ge Sc Ge Sc Ge Sc Ge Sc Ge Sc Ge Sc Ge", "substrate_atoms": 64, "positions_from_the_learned_potential_A": [[-7.11, -3.56, 6.55], [-5.33, -1.78, 8.18], [-7.11, -3.55, 10.02], [-5.33, -1.78, 11.78], [-7.11, -3.55, 13.55], [-5.19, -1.91, 15.24], [-7.02, -3.39, 17.14], [-5.43, -1.66, 19.06], [-7.11, -0.01, 6.55], [-5.33, 1.78, 8.18], [-7.11, -0.0, 10.02], [-5.33, 1.78, 11.78], [-7.11, 0.0, 13.55], [-5.14, 1.88, 15.37], [-7.03, -0.07, 16.61], [-5.67, 1.76, 18.5], [-7.11, 3.55, 6.55], [-5.33, 5.33, 8.18], [-7.11, 3.55, 10.02], [-5.33, 5.33, 11.78], [-7.11, 3.55, 13.55], [-8.8, -5.17, 15.38], [-6.97, 3.65, 16.86], [-8.29, -4.69, 19.32], [-3.56, -7.11, 6.55], [-1.78, -5.33, 8.18], [-3.55, -7.11, 10.02], [-1.78, -5.33, 11.78], [-3.55, -7.11, 13.55], [-1.89, -5.24, 15.41], [-3.68, -7.25, 16.89], [-8.67, 1.56, 18.11], [-3.56, -3.56, 6.55], [-1.78, -1.78, 8.18], [-3.55, -3.55, 10.02], [-1.78, -1.78, 11.78], [-3.55, -3.55, 13.55], [-1.86, -1.79, 15.39], [-3.54, -3.56, 17.45], [-7.54, 3.28, 19.62], [-3.56, -0.01, 6.55], [-1.78, 1.78, 8.18], [-3.55, -0.0, 10.02], [-5.33, -8.88, 11.78], [-3.55, 0.0, 13.55], [-1.94, 1.7, 15.38], [-3.7, -0.09, 17.13], [-2.39, 1.21, 19.29], [-3.56, 3.55, 6.55], [-5.33, -5.33, 8.18], [-3.55, 3.55, 10.02], [-5.33, -5.33, 11.78], [-3.55, 3.55, 13.55], [-5.31, -5.23, 15.4], [-7.0, -6.87, 17.45], [-3.26, -6.66, 19.64], [-0.0, -0.01, 6.55], [-8.88, -1.78, 8.18], [-0.0, -0.0, 10.02], [-8.88, -1.78, 11.78], [0.0, 0.0, 13.55], [-8.99, -1.95, 15.37], [-0.19, -0.15, 17.46], [-8.85, -1.42, 18.51], [-5.53, -4.4, 31.68], [-7.67, -2.26, 31.85], [-8.6, -4.17, 29.9], [-6.63, -6.14, 29.86], [-5.53, -4.4, 27.96], [-7.47, -2.46, 27.97], [-8.54, -4.23, 26.1], [-6.6, -6.18, 26.1], [-5.52, -4.41, 24.23], [-7.45, -2.47, 24.22], [-8.55, -4.24, 22.36], [-6.59, -6.15, 22.37], [-5.54, -4.46, 20.35], [-7.49, -2.46, 20.39], [-7.66, 0.58, 31.68], [-2.69, -4.4, 31.85], [-3.63, -6.31, 29.9], [-8.76, -1.17, 29.86], [-7.66, 0.58, 27.96], [-2.49, -4.59, 27.97], [-3.57, -6.36, 26.1], [-8.73, -1.2, 26.1], [-7.65, 0.55, 24.23], [-2.49, -4.6, 24.23], [-3.58, -6.34, 22.41], [-8.74, -1.18, 22.37], [-7.59, 0.51, 20.47], [-2.69, -4.4, 20.37], [-2.69, -1.56, 31.68], [-4.82, 0.58, 31.85], [-5.76, -1.33, 29.9], [-3.79, -3.3, 29.86], [-2.69, -1.56, 27.96], [-4.63, 0.38, 27.97], [-5.7, -1.38, 26.1], [-3.76, -3.33, 26.1], [-2.68, -1.57, 24.24], [-4.61, 0.36, 24.22], [-5.71, -1.38, 22.33], [-3.8, -3.29, 22.36], [-2.63, -1.55, 20.34], [-4.63, 0.41, 20.38], [-4.82, 3.42, 31.68], [-6.96, 5.55, 31.85], [-7.89, 3.64, 29.9], [-5.92, 1.67, 29.86], [-4.82, 3.42, 27.96], [-6.76, 5.36, 27.97], [-7.83, 3.59, 26.1], [-5.89, 1.64, 26.1], [-4.8, 3.39, 24.22], [-6.73, 5.34, 24.23], [-7.85, 3.6, 22.4], [-5.91, 1.65, 22.38], [-4.83, 3.42, 20.58], [-6.9, 5.52, 20.33], [-3.4, -9.37, 31.68], [-5.53, -7.24, 31.85], [-2.91, 1.51, 29.9], [-0.94, -0.46, 29.86], [-3.4, -9.37, 27.96], [-5.34, -7.43, 27.97], [-2.86, 1.46, 26.1], [-0.92, -0.49, 26.1], [-3.38, -9.39, 24.22], [-5.32, -7.46, 24.23], [-2.85, 1.46, 22.35], [-0.94, -0.49, 22.37], [-3.41, -9.37, 20.58], [-5.51, -7.29, 20.31]], "relaxed_positions_A": [[-7.11, -3.56, 6.55], [-5.33, -1.78, 8.18], [-7.11, -3.55, 10.02], [-5.33, -1.78, 11.78], [-7.11, -3.55, 13.55], [-5.2, -1.9, 15.24], [-7.05, -3.38, 17.11], [-5.34, -1.75, 19.13], [-7.11, -0.01, 6.55], [-5.33, 1.78, 8.18], [-7.11, -0.0, 10.02], [-5.33, 1.78, 11.78], [-7.11, 0.0, 13.55], [-5.16, 1.88, 15.36], [-7.05, -0.05, 16.63], [-5.7, 1.77, 18.53], [-7.11, 3.55, 6.55], [-5.33, 5.33, 8.18], [-7.11, 3.55, 10.02], [-5.33, 5.33, 11.78], [-7.11, 3.55, 13.55], [-8.8, -5.2, 15.36], [-6.98, 3.66, 16.87], [-8.23, -4.71, 19.37], [-3.56, -7.11, 6.55], [-1.78, -5.33, 8.18], [-3.55, -7.11, 10.02], [-1.78, -5.33, 11.78], [-3.55, -7.11, 13.55], [-1.88, -5.24, 15.42], [-3.68, -7.24, 16.89], [-8.66, 1.56, 18.15], [-3.56, -3.56, 6.55], [-1.78, -1.78, 8.18], [-3.55, -3.55, 10.02], [-1.78, -1.78, 11.78], [-3.55, -3.55, 13.55], [-1.88, -1.77, 15.39], [-3.55, -3.55, 17.37], [-7.49, 3.25, 19.67], [-3.56, -0.01, 6.55], [-1.78, 1.78, 8.18], [-3.55, -0.0, 10.02], [-5.33, -8.88, 11.78], [-3.55, 0.0, 13.55], [-1.91, 1.7, 15.35], [-3.71, -0.05, 17.11], [-2.38, 1.15, 19.36], [-3.56, 3.55, 6.55], [-5.33, -5.33, 8.18], [-3.55, 3.55, 10.02], [-5.33, -5.33, 11.78], [-3.55, 3.55, 13.55], [-5.33, -5.23, 15.4], [-7.0, -6.87, 17.47], [-3.23, -6.7, 19.69], [-0.0, -0.01, 6.55], [-8.88, -1.78, 8.18], [-0.0, -0.0, 10.02], [-8.88, -1.78, 11.78], [0.0, 0.0, 13.55], [-8.99, -1.93, 15.37], [-0.22, -0.12, 17.48], [-8.87, -1.39, 18.53], [-5.52, -4.42, 31.74], [-7.65, -2.28, 31.91], [-8.59, -4.19, 29.95], [-6.61, -6.16, 29.91], [-5.52, -4.42, 28.02], [-7.45, -2.48, 28.03], [-8.53, -4.24, 26.16], [-6.59, -6.19, 26.16], [-5.5, -4.43, 24.26], [-7.44, -2.49, 24.26], [-8.54, -4.25, 22.38], [-6.57, -6.17, 22.4], [-5.51, -4.5, 20.35], [-7.47, -2.46, 20.36], [-7.65, 0.56, 31.74], [-2.68, -4.41, 31.91], [-3.61, -6.32, 29.95], [-8.75, -1.19, 29.91], [-7.65, 0.56, 28.02], [-2.48, -4.61, 28.03], [-3.56, -6.38, 26.16], [-8.72, -1.22, 26.16], [-7.63, 0.54, 24.27], [-2.47, -4.62, 24.26], [-3.58, -6.36, 22.43], [-8.72, -1.2, 22.4], [-7.57, 0.47, 20.49], [-2.66, -4.42, 20.36], [-2.68, -1.57, 31.74], [-4.81, 0.56, 31.91], [-5.74, -1.35, 29.95], [-3.77, -3.32, 29.91], [-2.68, -1.57, 28.02], [-4.61, 0.36, 28.03], [-5.69, -1.4, 26.16], [-3.74, -3.35, 26.16], [-2.66, -1.6, 24.27], [-4.61, 0.35, 24.26], [-5.69, -1.4, 22.35], [-3.79, -3.31, 22.37], [-2.6, -1.59, 20.35], [-4.63, 0.38, 20.36], [-4.81, 3.4, 31.74], [-6.94, 5.54, 31.91], [-7.87, 3.62, 29.95], [-5.9, 1.65, 29.91], [-4.81, 3.4, 28.02], [-6.74, 5.34, 28.03], [-7.82, 3.57, 26.16], [-5.88, 1.62, 26.16], [-4.78, 3.37, 24.26], [-6.72, 5.32, 24.27], [-7.84, 3.59, 22.42], [-5.89, 1.63, 22.4], [-4.82, 3.41, 20.62], [-6.87, 5.52, 20.33], [-3.39, -9.39, 31.74], [-5.52, -7.26, 31.91], [-2.9, 1.49, 29.95], [-0.93, -0.48, 29.91], [-3.39, -9.39, 28.02], [-5.32, -7.45, 28.03], [-2.84, 1.44, 26.16], [-0.9, -0.51, 26.16], [-3.36, -9.42, 24.26], [-5.31, -7.48, 24.27], [-2.84, 1.45, 22.38], [-0.92, -0.53, 22.39], [-3.4, -9.38, 20.62], [-5.51, -7.32, 20.33]], "largest_force_eV_per_A": 0.02}, "notes_on_the_results": {"warnings": ["The joined cell has rearranged, moving an atom of Zn in YZn by 2.6 Å, and another search could end elsewhere.", "The crystals have begun to react or mix, and the values include that. These atoms have lost at least half of their shortest bonds to their own crystal, and are bonded to the other: 2 Zn of YZn (from Y to Ge)."]}, "run_times": ["structure search with the learned potential PET-MAD and D3 (134 atoms): 145 s on 16 vCPUs (Intel Xeon).", "r²SCAN+rVV10 relaxation of a slab in our DFT code (134 atoms): 1,699 s on 16 vCPUs (Intel Xeon).", "r²SCAN+rVV10 single point of a slab in our DFT code (134 atoms): 1,112 s on 60 vCPUs (Intel Xeon).", "r²SCAN+rVV10 relaxation of a slab in our DFT code, 4 runs (64 to 134 atoms): 46 to 307 s each on 16 vCPUs (AMD EPYC, Intel Xeon).", "r²SCAN+rVV10 single point of a slab in our DFT code, 3 runs (64 to 70 atoms): 86 to 105 s each on 16 vCPUs (AMD EPYC).", "r²SCAN+rVV10 single point of a slab in our DFT code (134 atoms): 255 s on 60 vCPUs (Intel Xeon)."]}